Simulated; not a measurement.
{"formula": "K2TlBi", "space_group": "Pbcm", "property": "relaxed structure and formation energy", "method": {"name": "r²SCAN+rVV10", "program": "our DFT code"}, "notes": ["A learned potential took the relaxation's first steps, and DFT finished it. No distortion of lower symmetry was looked for, except any that an order of spins or orbitals brings, so the crystal may be unstable against one.", "The values with spin–orbit coupling rest on a further run, with no atom moved. All the others leave it out. In our tests on six compounds, our DFT code and VASP differed by 0.01 eV per atom on average in the coupling's effect on the formation energy.", "The hull is built from a list of measured and predicted phases of these elements, in the same method. Most of those were relaxed by a learned potential and then loosely by DFT, which in a few left the potential's cell as it was.", "Without spin–orbit coupling, which lowers free atoms of Tl, Pb, Bi and Po, the cohesive energy is too high.", "The states at the Fermi level are averaged over about 0.1 eV.", "A label such as K1 counts that element's sites, in the structure's order.", "The formation energy is relative to bcc K, hcp Tl and rhombohedral Bi."], "caution": "Some of these results are doubtful; see the notes after them.", "structure": {"cell": {"a": 7.014, "b": 13.255, "c": 6.458}, "sites": [["K", "4d", 0.0759, 0.159, 0.25], ["K", "4d", 0.3263, 0.477, 0.25], ["Tl", "4c", 0.5435, 0.25, 0], ["Bi", "4d", 0.1798, 0.8903, 0.25]], "relaxed_in": "r²SCAN+rVV10", "before_relaxation": {"source": "a guess, made by putting other elements into another crystal's structure, and relaxing or resizing it with learned potentials", "space_group": "Pbcm", "cell": {"a": 6.961, "b": 13.68, "c": 6.388}, "sites": [["K", "4d", 0.0787, 0.1649, 0.25], ["K", "4d", 0.3346, 0.4782, 0.25], ["Tl", "4c", 0.5599, 0.25, 0], ["Bi", "4d", 0.1726, 0.8978, 0.25]]}}, "values": {"formation_energy_eV_per_atom": -0.407, "energy_above_hull_meV_per_atom": 0, "cohesive_energy_eV_per_atom": 2.09, "band_gap_eV": 0.0, "states_at_fermi_level_per_eV_per_atom": 0.32, "unenhanced_sommerfeld_coefficient_mJ_per_K2_per_mol_of_atoms": 0.75, "density_g_per_cm3": 5.44, "volume_Å3_per_atom": 37.53, "magnetic_order": "none", "formation_energy_with_spin_orbit_eV_per_atom": -0.432, "band_gap_with_spin_orbit_eV": 0.0, "states_at_fermi_level_with_spin_orbit_per_eV_per_atom": null, "dimensions_of_bonding": 3, "is_polar": false, "nearest_neighbours_Å": {"Tl–Bi": 3.14, "K–Bi": 3.55}, "neighbours": {"K1": "4 Bi (1 at 3.55, 1 at 3.63 and 2 at 3.75 Å), 5 K (1 at 3.71, 2 at 4.03 and 2 at 4.09 Å) and 2 Tl at 3.85 Å", "K2": "4 Bi (1 at 3.65, 1 at 3.73 and 2 at 3.82 Å), 5 K (1 at 3.71 and 4 at 4.09 Å) and 4 Tl (2 at 3.74 and 2 at 4.07 Å)", "Tl": "2 Bi at 3.14 Å, 2 Tl at 3.23 Å and 6 K (2 at 3.74, 2 at 3.85 and 2 at 4.07 Å)", "Bi": "2 Tl at 3.14 Å (62° apart) and 8 K at 3.55 to 3.82 Å"}, "lowest_mixture_of_other_formulas": [{"formula": "K3Tl3Bi2", "space_group": "Cmcm", "share_of_atoms": 0.667, "formation_energy_eV_per_atom": -0.319, "structure_is_from": "OQMD"}, {"formula": "K3Bi", "space_group": "P6_3/mmc", "share_of_atoms": 0.333, "formation_energy_eV_per_atom": -0.507, "structure_is_from": "the Materials Project"}], "energy_above_that_mixture_meV_per_atom": -25}, "notes_on_the_results": {"notes": ["Learned potentials relaxed some other structures of this formula and put them higher, and DFT didn't calculate them, so one may still be lower.", "No moments survive from a start with parallel spins.", "No value is given for the states at the Fermi level with spin–orbit coupling, since the states vary too steeply with energy there for an average to describe them."], "on_the_method": {"known_error": "On compounds with a large volume per atom in our tests, it missed measured formation enthalpies by 0.06 eV per atom and volumes by 1.7% on average. Its competing phases and elements may have used any of our builds. Put on one zero, their energies agreed within 0.13 meV per atom in nine of ten, but about one magnetic run in fifty ended in another state."}}, "run_times": {"relaxation_and_ground_state": ["The learned potential PET-MAD, first guess at the structure, which DFT may not use (16 atoms): 8 s on 4 vCPUs (Intel Xeon).", "Our DFT code, r²SCAN+rVV10 single point (16 atoms, 18 k-points, spin-polarised): 41 s on 4 vCPUs (Intel Xeon).", "Our DFT code, r²SCAN+rVV10 single point, 2 runs (16 atoms, 72 k-points, light settings): 9 s and 18 s (spin-polarised) on 16 vCPUs (Intel Xeon).", "Our DFT code, r²SCAN+rVV10 relaxation, 2 runs (16 atoms): 14 s (64 k-points, 7 steps) and 33 s (168 k-points, 2 steps) on 16 vCPUs.", "Our DFT code, r²SCAN+rVV10 single point with band energies (16 atoms, 72 k-points, bands at 107 k-points): 15 s on 16 vCPUs (AMD EPYC).", "Our DFT code, r²SCAN+rVV10 single point with density of states (16 atoms, 32 k-points, 256-point k-mesh for the density of states): 22 s on 16 vCPUs (Intel Xeon).", "Our DFT code, r²SCAN+rVV10+SOC single point with density of states (16 atoms, 32 k-points, 256-point k-mesh for the density of states): 26 s on 16 vCPUs (AMD EPYC).", "Together these used 40 vCPU-minutes."]}}